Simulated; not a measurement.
{"material": "amorphous Al₆₈Ti₂₀Si₁₂ oxide", "nominal_atomic_percent": {"Al": 25.56, "O": 62.41, "Si": 4.51, "Ti": 7.52}, "how_its_cells_were_made": "The learned potential PET-MAD-S 1.6 cooled 6 melts of about 102 atoms (starting temperature 2900 to 3400 K) at 64 to 75 K/ps, with its pressure corrected to DFT's, to 45% of their starting temperature, and then to 300 K in a few ps. VASP, in r²SCAN+rVV10 without spin, then relaxed each glass's atoms and volume at 0 K. Springs kept the hot anions from pairing. So fast a quench leaves more disorder than a real glass has, and the composition may really crystallise or unmix.", "cell": "Number 3 of 6. One cell's values scatter about the glass's.", "atoms_in_the_cell": {"Al": 26, "O": 65, "Si": 5, "Ti": 8}, "structure": {"method": "A learned potential's quench, last relaxed in r²SCAN+rVV10 by our DFT code.", "cubic_cell_side_angstrom": 10.782, "positions_angstrom": {"Al": [[6.99, 1.42, 6.3], [9.39, 10.29, 10.38], [3.02, 4.79, 10.23], [5.26, 3.52, 0.51], [3.64, 5.88, 7.17], [2.75, 10.62, 1.53], [9.18, 6.78, 2.15], [6.74, 5.33, 3.9], [1.91, 3.56, 8.04], [5.65, 2.32, 3.47], [1.66, 0.29, 6.98], [1.87, 9.68, 10.02], [4.99, 3.44, 8.03], [7.15, 8.22, 9.21], [7.45, 5.52, 10.59], [3.06, 2.67, 2.78], [0.12, 9.12, 2.19], [1.57, 6.32, 2.0], [1.33, 0.85, 4.26], [7.16, 1.27, 0.87], [9.35, 0.84, 2.59], [7.52, 2.23, 9.23], [3.14, 3.43, 5.44], [4.41, 0.09, 5.34], [8.1, 3.91, 2.2], [4.6, 8.52, 0.07]], "O": [[6.77, 4.42, 1.02], [4.79, 10.15, 6.86], [2.57, 0.91, 2.86], [4.52, 3.8, 9.67], [8.62, 5.22, 7.41], [1.18, 9.41, 6.48], [9.33, 9.02, 6.15], [10.42, 4.71, 9.44], [4.4, 9.85, 1.3], [4.56, 9.99, 3.86], [1.58, 5.5, 0.41], [8.68, 6.42, 0.56], [8.28, 5.55, 3.05], [5.28, 5.06, 7.33], [9.75, 10.33, 1.39], [6.16, 0.76, 2.3], [6.89, 3.56, 3.55], [4.59, 2.59, 1.87], [10.61, 2.23, 10.77], [0.13, 7.33, 2.01], [8.53, 8.94, 9.85], [2.67, 5.23, 8.49], [3.48, 3.02, 7.14], [7.22, 8.04, 7.4], [6.7, 9.07, 2.42], [5.36, 7.2, 0.84], [5.73, 1.31, 5.06], [5.57, 9.02, 9.46], [3.12, 8.45, 9.97], [0.28, 1.07, 5.83], [2.54, 10.22, 8.36], [1.69, 3.3, 1.81], [10.23, 3.94, 4.76], [4.22, 3.15, 4.15], [9.06, 8.26, 3.16], [6.91, 6.01, 5.49], [3.92, 7.56, 7.27], [8.34, 2.11, 1.86], [10.74, 1.63, 3.24], [0.64, 4.01, 6.88], [8.41, 2.19, 5.63], [2.73, 0.62, 5.54], [7.48, 10.68, 7.0], [9.23, 2.66, 8.04], [9.96, 4.13, 1.75], [0.26, 10.48, 9.7], [2.77, 5.17, 5.75], [0.62, 9.81, 3.79], [2.54, 0.58, 10.73], [6.22, 2.17, 10.54], [1.54, 9.43, 1.13], [5.3, 5.9, 3.18], [6.41, 2.36, 7.77], [8.42, 10.73, 3.73], [4.09, 4.98, 0.92], [3.11, 7.04, 2.22], [1.34, 1.76, 8.05], [7.06, 8.91, 4.96], [7.93, 4.0, 9.6], [0.34, 6.89, 5.52], [1.16, 5.29, 3.43], [1.83, 2.84, 4.37], [6.83, 6.47, 9.25], [1.93, 3.32, 9.89], [8.21, 0.85, 10.22]], "Si": [[7.75, 9.24, 6.39], [9.18, 4.22, 8.54], [4.5, 6.29, 1.87], [7.85, 9.25, 3.59], [5.44, 10.08, 2.56]], "Ti": [[6.98, 6.07, 7.21], [0.11, 8.74, 5.35], [0.35, 4.03, 0.21], [0.84, 5.23, 5.33], [1.15, 1.46, 9.87], [10.03, 2.57, 6.15], [4.08, 9.12, 8.12], [0.36, 3.5, 3.1]]}}, "density": {"method": "The volume that VASP's r²SCAN+rVV10 gave after the learned potential's quench.", "known_error": "It was 4% from the measured density (root mean square) in 45 oxide glasses and dense films.", "g_per_cm3": 3.0}, "thermal_conductivity": {"method": "Calculated by the harmonic theory of Allen and Feldman, in r²SCAN+rVV10 without spin, by our plane-wave PAW DFT code. That relaxed the cell's atoms again at its volume, to 0.003 eV/Å, and found its force constants by perturbation theory, at 500 eV and Γ. They were interpolated to 4×4×4 wavevectors, with the long-ranged forces of the Born charges. A mode's diffusivity sums its couplings to the others by the heat flux, and we gave that sum's delta function a Gaussian's standard deviation of 1.4 meV, which is four spacings of the lower half of the modes. The modes have Bose–Einstein statistics, and the structure is frozen at every temperature. Anharmonicity, the long free paths of sound waves, any electrons' heat and a film's interfaces are left out.", "known_error": "It usually reads low, and it failed its check on films. For about 55 bulk oxide glasses at room temperature, it gave a median 0.8 of the measured value, and 0.65 to 1.1 for eight in ten. About a quarter of those were measured as diffusivities, which we multiplied by our own heat capacities. For 19 oxide and nitride films the median was 0.8 too, but that range was 0.5 to 1.6, and it predicted the changes between one laboratory's films no better than assuming none. In–Zn and In–Ga–Zn oxides read 0.45 to 0.75, and no oxide of Hf or Zr could be checked. Other temperatures are nearly unchecked, and the cold values can be much lower still, as Si₃N₄'s was at 100 K.", "at_300_k_w_per_m_k": 1.13, "along_x_y_and_z_at_300_k_w_per_m_k": [1.13, 1.05, 1.21], "by_temperature_w_per_m_k": {"100 K": 0.475, "150 K": 0.715, "200 K": 0.896, "250 K": 1.03, "300 K": 1.13, "400 K": 1.26, "500 K": 1.34, "600 K": 1.39}}, "dielectric_response": {"method": "Perturbation theory in r²SCAN+rVV10 by our DFT code, on a shifted 2×2×2 mesh, with the ions' part from the harmonic modes at Γ. One soft mode can dominate that part in a cell.", "known_error": "These weren't themselves checked against measurements. In 356 oxide cells both constants were a median 2% above those of a method in VASP, whose static constant erred by about 25% against measured oxides. That one was 1.6 to 1.8 times too high for five of nine films with much La or Zr, and only 0.4 to 0.6 of the four highest measured constants, those of Nb₂O₅, SrTa₂O₆, LaLuO₃ and a bismuth borate.", "electronic_dielectric_constant": 3.03, "static_dielectric_constant": 8.05, "mean_born_charges_e": {"Al": 2.84, "O": -1.9, "Si": 3.33, "Ti": 4.14}}, "run_times": ["r²SCAN+rVV10 relaxation, perturbation theory with a field and Allen–Feldman sums in our DFT code (104 atoms): 406 s on 16 vCPUs (AMD EPYC)."]}